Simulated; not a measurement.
{"formula": "Ba2GaSnN", "space_group": "P2_1/m", "property": "Mössbauer parameters", "of": {"nucleus": "119Sn"}, "method": {"name": "r²SCAN+rVV10", "program": "dft", "known_error": "In our tests its isomer shifts missed 27 measured ones by 0.12 mm/s on average, and its splittings were typically a quarter off, and too large for tin(II)."}, "notes": ["The parameters are for atoms at rest. Velocities are for the γ ray of 23.87 keV. The splitting has the sign of eQVzz, for the excited level's tabulated quadrupole moment Q of −132 mb (Stone, IAEA, INDC(NDS)-0833, 2021).", "The isomer shift is against CaSnO₃ or SnO₂, from the density at the nucleus by a straight line that is fitted to the measured shifts of 27 sites. How well it ranks similar crystals hasn't been tested.", "Spin–orbit coupling is left out, which can move the gradients at and beside Sn. In our tests it moved some heavy elements' by next to nothing, and Bi's in Bi₂Se₃ by over half."], "caution": "The crystal's structure or ground state is in some doubt; see the notes after the results.", "values": {"sites": {"Sn": {"isomer_shift_mm_per_s": 1.94, "quadrupole_splitting_mm_per_s": -0.79, "Vzz_1e21_V_per_m2": 9.48, "asymmetry": 0.09, "Vzz_axis": "along b"}}}, "structure": {"cell": {"a": 7.396, "b": 4.38, "c": 9.488, "beta": 109.2}, "sites": [["Ba", "2e", 0.1926, 0.25, 0.3743], ["Ba", "2e", 0.199, 0.25, 0.9641], ["Ga", "2e", 0.5517, 0.25, 0.7611], ["Sn", "2e", 0.6641, 0.25, 0.2978], ["N", "2e", 0.8201, 0.25, 0.8319]], "relaxed_in": "r²SCAN+rVV10", "starting_structure": "a calculated one, made by putting other elements into a structure from the Materials Project or the Crystallography Open Database and relaxing it with the learned potential PET-OMat"}, "ground_state": {"method": "r²SCAN+rVV10", "program": "dft", "energy_above_hull_meV_per_atom": 0, "magnetic_order": "none"}, "notes_on_the_results": {"notes": ["By Löwdin's projections, Sn's valence shell holds 1.32 s and 3.04 p electrons, of which the p orbital along the axis of Vzz holds 0.86 electrons, and the two across it 1.09 each on average. These counts move charge from anions to cations, so they compare only between sites with like neighbours, and to about 0.03 electron. In our tests such counts followed large changes of a gradient, but not always those of about 10%. In a few test crystals an s electron was worth about +3.6 mm/s of shift, and a p electron −0.4.", "The remaining notes are on the crystal's structure and ground state.", "The ground state's bands, in r²SCAN+rVV10, touch or overlap only slightly, and that functional can close a real gap."]}, "run_times": {"this_property": ["r²SCAN+rVV10 single point with electric field gradients, 2 runs (10 atoms): 35 s (672 k-points) and 61 s (1,404 k-points) on 16 vCPUs (AMD EPYC).", "r²SCAN+rVV10 single point (10 atoms, 320 k-points): 21 s on 16 vCPUs (AMD EPYC).", "Together these used 31 vCPU-minutes."]}}